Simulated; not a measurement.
{"formula": "SrPdTe", "space_group": "I4_1md", "property": "relaxed structure and formation energy", "method": {"name": "r²SCAN+rVV10", "program": "our DFT code"}, "notes": ["A learned potential took the relaxation's first steps, and DFT finished it. No distortion of lower symmetry was looked for, except any that an order of spins or orbitals brings, so the crystal may be unstable against one.", "The values with spin–orbit coupling rest on a further run, with no atom moved. All the others leave it out. In our tests on six compounds, our DFT code and VASP differed by 0.01 eV per atom on average in the coupling's effect on the formation energy.", "The hull is built from a list of measured and predicted phases of these elements, in the same method. Most of those were relaxed by a learned potential and then loosely by DFT, which in a few left the potential's cell as it was.", "In our tests the cohesive energies of 22 transition metals missed by 0.4 eV per atom on average, and a compound carries its elements' errors in proportion.", "Without spin–orbit coupling, a narrow gap in r²SCAN+rVV10 of a compound of Sb, Te, Hg or Tl can be too wide as well as too narrow."], "caution": "Some of these results are doubtful; see the notes after them.", "structure": {"cell": {"a": 4.452, "c": 16.213}, "sites": [["Sr", "4a", 0, 0, 0], ["Pd", "4a", 0, 0, 0.4223], ["Te", "4a", 0, 0, 0.5851]], "relaxed_in": "r²SCAN+rVV10", "before_relaxation": {"source": "a calculated one from the Alexandria database", "space_group": "I4_1md", "cell": {"a": 4.51, "c": 16.341}, "sites": [["Sr", "4a", 0, 0, 0], ["Pd", "4a", 0, 0, 0.4215], ["Te", "4a", 0, 0, 0.5848]]}}, "values": {"formation_energy_eV_per_atom": -1.256, "energy_above_hull_meV_per_atom": 104, "cohesive_energy_eV_per_atom": 4.22, "band_gap_eV": 0.21, "gap_is_direct": false, "least_direct_gap_eV": 0.53, "density_g_per_cm3": 6.65, "volume_Å3_per_atom": 26.78, "magnetic_order": "none", "formation_energy_with_spin_orbit_eV_per_atom": -1.246, "band_gap_with_spin_orbit_eV": 0.17, "least_direct_gap_with_spin_orbit_eV": 0.51, "dimensions_of_bonding": 3, "is_polar": true, "nearest_neighbours_Å": {"Pd–Te": 2.64, "Sr–Pd": 3.39}, "neighbours": {"Sr": "6 Pd (4 at 3.39 and 2 at 3.57 Å) and 6 Te (4 at 3.44 and 2 at 3.48 Å) [SrTe₆ trigonal prism]", "Pd": "3 Te at 2.64 Å and 6 Sr (4 at 3.39 and 2 at 3.57 Å) [PdTe₃ trigonal plane]", "Te": "3 Pd at 2.64 Å and 6 Sr (4 at 3.44 and 2 at 3.48 Å)"}, "lowest_mixture_of_other_formulas": [{"formula": "SrTe", "space_group": "Fm-3m", "share_of_atoms": 0.667, "formation_energy_eV_per_atom": -2.04, "structure_is_from": "the Materials Project"}, {"formula": "Pd", "share_of_atoms": 0.333}], "energy_above_that_mixture_meV_per_atom": 104}, "notes_on_the_results": {"notes": ["With a gap as narrow as this crystal's, r²SCAN+rVV10 can put the wrong valley lowest, as it does in Ge.", "Through its 6 Te, Sr shares faces with 2 Sr, edges with 6 Sr and 6 Pd, and corners with 12 Sr (Sr–Te–Sr 133 to 136°) and 6 Pd. Through its 3 Te, Pd shares edges with 6 Sr, and corners with 6 Sr and 6 Pd (Pd–Te–Pd 115 to 122°).", "The formation energy is relative to fcc Sr (ferromagnetic in r²SCAN+rVV10, unlike the real metal; the moments lower that metal by about 8 meV per Sr atom), fcc Pd (ferromagnetic in r²SCAN+rVV10, unlike the real metal; the moments lower that metal by about 10 meV per Pd atom) and trigonal Te.", "Another structure of this formula, one from Alexandria in space group P6_3/mmc, lies 36 meV per atom below the crystal. That structure has a formation energy of −1.293 eV per atom and 26.1 Å³ per atom, and is listed with 6 atoms in its primitive cell. On its own mesh of k-points, that structure's gap is 0.1 eV in r²SCAN+rVV10 (a full calculation, which looks between those k-points, may find it up to 1 eV narrower, or closed).", "No moments survive from a start with parallel spins.", "The band gap is indirect, from a point near k = (0.37, 0, 1) to a point near k = (0.49, 0.49, 0.03). The least direct gap lies at a point near k = (0.4, 0, 1). Here k is in the reciprocal axes of the conventional cell."], "on_the_method": {"known_error": "On compounds with a large volume per atom in our tests, it missed measured formation enthalpies by 0.06 eV per atom and volumes by 1.7% on average. Its competing phases and elements may have used any of our builds. Put on one zero, their energies agreed within 0.13 meV per atom in nine of ten, but about one magnetic run in fifty ended in another state."}}, "run_times": {"relaxation_and_ground_state": ["The learned potential PET-MAD, first guess at the structure, which DFT may not use (6 atoms): 13 s on 4 vCPUs (Intel Xeon).", "Our DFT code, r²SCAN+rVV10 single point, 6 runs (6 atoms): from 7 s (64 k-points, light settings) to 26 s (243 k-points) on 4 vCPUs, summing to 77 s.", "Our DFT code, r²SCAN+rVV10 relaxation (6 atoms, 147 k-points, 5 steps): 11 s on 4 vCPUs (AMD EPYC).", "Our DFT code, r²SCAN+rVV10 single point with band energies, 4 runs (6 atoms, 147 k-points): from 20 s (bands at 15 k-points) to 60 s (bands at 89 k-points) on 4 vCPUs (Intel Xeon), summing to 2.0 min.", "Our DFT code, r²SCAN+rVV10+SOC single point with band energies (6 atoms, 64 k-points, bands at 12 k-points): 29 s on 4 vCPUs (Intel Xeon).", "Together these used 17 vCPU-minutes."]}}